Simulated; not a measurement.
{"formula": "ScUCl6", "space_group": "C2/m", "property": "band gap", "method": {"name": "HSE06, without phonons or spin–orbit coupling", "program": "dft", "known_error": "We have no test on such magnets, and in our tests on four magnetic dioxides of actinides HSE06 missed the measured gap by 0.3 eV on average."}, "notes": ["Whether the gap is direct is judged in the zone of the magnetic cell, which is twice as large as the crystal's primitive cell and folds its bands.", "Spin–orbit coupling, which is left out, splits a partly filled f shell, and may change this gap markedly.", "The remaining notes are on the crystal's structure and ground state.", "A partly filled 5f shell has several states in r²SCAN, and a calculation can end in one that is up to 0.1 eV per atom above the lowest, with another gap and another ranking of the magnetic orders. In our tests against measurement, r²SCAN bound uranium's fluorides and chlorides too strongly, by 0.06 to 0.24 eV per atom, and most at its highest valences.", "The ground state's moments on uranium are the spins alone, without the orbital moments that spin–orbit coupling brings. The real moments on uranium, and their order, may be quite different, or they may vanish.", "r²SCAN puts the filled 5f levels of uranium too high and the empty ones too low, so the real gap may be much wider than r²SCAN's, as it was by 1.5 to 2 eV in our tests of three dioxides.", "r²SCAN+rVV10 can choose the wrong magnetic order, or give one to a crystal that really has none."], "values": {"band_gap_eV": 2.0, "gap_type": "direct", "least_direct_gap_eV": 2.0, "band_gap_with_spin_orbit_eV": null}, "structure": {"cell": {"a": 6.564, "b": 10.783, "c": 6.485, "beta": 106.06}, "sites": [["Sc", "2a", 0, 0, 0], ["U", "2d", 0, 0.5, 0.5], ["Cl", "4i", 0.2506, 0, 0.7745], ["Cl", "8j", 0.2185, 0.1618, 0.2366]], "relaxed_in": "r²SCAN+rVV10", "starting_structure": "a calculated one from the Alexandria database"}, "ground_state": {"method": "r²SCAN+rVV10", "program": "dft", "energy_above_hull_meV_per_atom": 89, "band_gap_eV": 0.75, "band_gap_with_spin_orbit_eV": 0.58, "magnetic_order": "antiferromagnetic"}, "notes_on_the_results": {"notes": ["HSE06 with spin–orbit coupling isn't set up here for magnets. The change that the coupling makes in r²SCAN+rVV10 would leave a gap of 1.83 eV, but what it does to this partly filled shell there needn't hold in HSE06."]}, "run_times": {"this_property": ["HSE06 single point with band energies, 2 runs (16 atoms, 18 k-points, bands at 10 k-points, spin-polarised): 13 min each on 16 vCPUs (Intel Xeon).", "PBEsol+U single point, 2 runs (16 atoms, 8 k-points, spin-polarised): 15 to 70 s each on 4 vCPUs (Intel Xeon).", "PBEsol+U single point (16 atoms, 8 k-points, spin-polarised): 52 s on 16 vCPUs (Intel Xeon).", "PBEsol+U search for the lowest filling of the orbitals (16 atoms, 8 k-points, spin-polarised, light settings): 4.9 min on 4 vCPUs (Intel Xeon).", "Together these used 7.6 vCPU-hours."]}}